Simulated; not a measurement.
{"formula": "SrB2S4", "space_group": "P2_1/c", "property": "point defect", "of": {"defect": "interstitial H"}, "method": {"name": "HSE06 supercell at one k-point, with the atoms held where r²SCAN left them after a search in PBEsol, and corrected for its size", "program": "VASP 6.6.1, with our DFT code for the band gap and the permittivities, and pydefect 0.10.1 for the correction", "known_error": "Hydrogen's levels were 0.09 eV from measured ones on average in eight semiconductors, though in wide gaps it came out deep where a shallow state is also seen."}, "notes": ["Charges from +1 to −1 were calculated, in a supercell of 84 atoms whose images lie 10.3 Å apart. There, at one mean-value k-point, away from Γ, VASP relaxed eleven defect structures with PBEsol, and then, with r²SCAN, the best at each charge that the defect held. A relaxation stops, often at its first step in the second functional, once it is predicted to gain under 4 meV more in the first or 8 meV in the second, and that gain is counted. One that runs out of steps may have up to 50 meV left. The size correction (after Kumagai and Oba) uses a static permittivity of 8.4 to 10.9 by axis.", "Only its likeliest places were calculated, so a lower one may have been missed. Only the nearest neighbours are listed, so longer bonds may be left out.", "The remaining notes are on the crystal's structure and ground state.", "The gap in r²SCAN is typically 20 to 30% too narrow, by our tests."], "caution": "Some of these results are doubtful; see the notes after them.", "structure": {"cell": {"a": 6.512, "b": 14.204, "c": 6.12, "beta": 109.98}, "sites": [["Sr", "4e", 0.1889, 0.1032, 0.3043], ["B", "4e", 0.2709, 0.7278, 0.8202], ["B", "4e", 0.4657, 0.5839, 0.5689], ["S", "4e", 0.0857, 0.7389, 0.0062], ["S", "4e", 0.2673, 0.0075, 0.8563], ["S", "4e", 0.3708, 0.5998, 0.8301], ["S", "4e", 0.4724, 0.1957, 0.0609]], "relaxed_in": "r²SCAN", "starting_structure": "a measured one from the Crystallography Open Database"}, "values": {"host_band_gap_eV": 3.83, "stable_charges": [1, -1], "transition_levels": [{"charges": "+1/-1", "above_valence_band_eV": 1.45, "below_conduction_band_eV": 2.37}]}, "ground_state": {"method": "r²SCAN", "program": "our DFT code", "energy_above_hull_meV_per_atom": 0, "magnetic_order": "none"}, "notes_on_the_results": {"notes": ["VASP then ran HSE06 on four of the defect's structures and on the perfect cell, with the atoms held. Those are the states that were stable in r²SCAN or might become so, and the hybrid hasn't tested any other charge. The valence-band top is the perfect cell's highest level, moved by r²SCAN's step from its k-point to the true top, and the gap of 3.8 eV is HSE06's by our DFT code.", "As the Fermi level rises through the gap, the defect's charge goes from +1 to −1. (+1/−1) lies 1.45 eV above the valence-band top and 2.37 eV below the conduction-band bottom. It takes more than one electron at once (negative U), and there the charge 0 lies 0.69 eV higher.", "Counting from the valence-band top, the study from r²SCAN's energies, in the same gap, has (+1/−1) at 1.45 eV.", "At a charge of +1, it has 1 S at 1.33 Å. At a charge of −1, it has 1 B at 1.20 Å, and one B atom has moved 1.0 Å towards it.", "HSE06 often makes so wide a gap too narrow, by a few tenths of an eV or, in the widest, by over 2 eV, so levels may lie further from one edge or both than is given, and one just inside the true gap may be missed."]}, "run_times": {"this_property": ["Our DFT code, r²SCAN single point (28 atoms, 20 k-points): 17 s on 4 vCPUs (AMD EPYC).", "Our DFT code, HSE06 single point with band energies (28 atoms, 12 k-points, bands at 1 k-point): 1.8 min on 16 vCPUs (AMD EPYC).", "Our DFT code, r²SCAN single point with band energies (28 atoms, 40 k-points, bands at 4 k-points): 12 s on 16 vCPUs (AMD EPYC).", "Our DFT code, r²SCAN DFPT Γ-point phonons, permittivity and Born charges with their ground state (28 atoms, 20 k-points, 80-point k-mesh for the density and further k-points of its own for the field's response): 2.5 min on 16 vCPUs (AMD EPYC).", "pydefect, finite-size charge corrections, 20 runs: 2 to 7 s each on 4 vCPUs, summing to 79 s.", "Its runs, timed or not, include those on the perfect crystal, and the semilocal search for the defect's structures."]}}